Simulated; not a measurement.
{"formula": "Na2Al2O(BO3)2", "space_group": "Cc", "property": "electric field gradients and quadrupole couplings", "method": {"name": "r²SCAN", "program": "dft", "known_error": "In our tests on 74 crystals, 83 quadrupole couplings of various elements lay typically 10% from the measured ones, and within 25% four times in five, though small ones can be far off."}, "notes": ["The gradients are for atoms at rest. Vzz is the tensor's principal value of largest size. A coupling is the size of eQVzz/h, for the isotope's tabulated quadrupole moment Q (Stone, IAEA, INDC(NDS)-0833, 2021). A site's number counts its element's sites in the structure's order.", "The remaining notes are on the crystal's structure and ground state.", "The gap in r²SCAN is typically 20 to 30% too narrow, by our tests."], "caution": "Some of these results are doubtful; see the notes after them.", "structure": {"cell": {"a": 4.797, "b": 8.293, "c": 15.072, "beta": 90.76}, "sites": [["Na", "4a", 0, 0.0069, 0], ["Na", "4a", 0.0242, 0.0079, 0.2491], ["Al", "4a", 0.0011, 0.3162, 0.3598], ["Al", "4a", 0.4711, 0.1555, 0.6385], ["B", "4a", 0.0269, 0.3498, 0.8942], ["B", "4a", 0.4838, 0.1909, 0.1034], ["O", "4a", 0.1546, 0.4979, 0.8863], ["O", "4a", 0.19, 0.2197, 0.9172], ["O", "4a", 0.2453, 0.1614, 0.3791], ["O", "4a", 0.2579, 0.2927, 0.5798], ["O", "4a", 0.3285, 0.3284, 0.1171], ["O", "4a", 0.3621, 0.0425, 0.1137], ["O", "4a", 0.4064, 0.1927, 0.749]], "relaxed_in": "r²SCAN", "starting_structure": "a calculated one from the Alexandria database"}, "values": {"sites": {"Na1": {"Vzz_1e21_V_per_m2": -0.82, "asymmetry": 0.3, "isotope": "23Na", "quadrupole_coupling_size_MHz": 2.07, "highest_NQR_line_MHz": 1.05}, "Na2": {"Vzz_1e21_V_per_m2": -0.88, "asymmetry": 0.7, "isotope": "23Na", "quadrupole_coupling_size_MHz": 2.21, "highest_NQR_line_MHz": 1.19}, "Al1": {"Vzz_1e21_V_per_m2": -0.57, "asymmetry": 0.92, "Vzz_axis": "at 28° to its shortest bond (to O)", "isotope": "27Al", "quadrupole_coupling_size_MHz": 2.01, "highest_NQR_line_MHz": 0.539}, "Al2": {"Vzz_1e21_V_per_m2": 0.85, "asymmetry": 0.59, "Vzz_axis": "at 81° to its shortest bond (to O)", "isotope": "27Al", "quadrupole_coupling_size_MHz": 3.0, "highest_NQR_line_MHz": 0.849}, "B1": {"Vzz_1e21_V_per_m2": 2.69, "asymmetry": 0.05, "isotope": "11B", "quadrupole_coupling_size_MHz": 2.64, "highest_NQR_line_MHz": 1.32}, "B2": {"Vzz_1e21_V_per_m2": 2.71, "asymmetry": 0.05, "isotope": "11B", "quadrupole_coupling_size_MHz": 2.66, "highest_NQR_line_MHz": 1.33}, "O1": {"Vzz_1e21_V_per_m2": 6.24, "asymmetry": 0.85, "isotope": "17O", "quadrupole_coupling_size_MHz": 3.86, "highest_NQR_line_MHz": 1.05}, "O2": {"Vzz_1e21_V_per_m2": 6.76, "asymmetry": 0.86, "isotope": "17O", "quadrupole_coupling_size_MHz": 4.19, "highest_NQR_line_MHz": 1.13}, "O3": {"Vzz_1e21_V_per_m2": 6.78, "asymmetry": 0.7, "isotope": "17O", "quadrupole_coupling_size_MHz": 4.2, "highest_NQR_line_MHz": 1.17}, "O4": {"Vzz_1e21_V_per_m2": 6.66, "asymmetry": 0.86, "isotope": "17O", "quadrupole_coupling_size_MHz": 4.12, "highest_NQR_line_MHz": 1.12}, "O5": {"Vzz_1e21_V_per_m2": 6.38, "asymmetry": 0.73, "isotope": "17O", "quadrupole_coupling_size_MHz": 3.95, "highest_NQR_line_MHz": 1.09}, "O6": {"Vzz_1e21_V_per_m2": 6.74, "asymmetry": 0.76, "isotope": "17O", "quadrupole_coupling_size_MHz": 4.17, "highest_NQR_line_MHz": 1.15}, "O7": {"Vzz_1e21_V_per_m2": 2.86, "asymmetry": 0.17, "isotope": "17O", "quadrupole_coupling_size_MHz": 1.77, "highest_NQR_line_MHz": 0.527}}}, "ground_state": {"method": "r²SCAN", "program": "dft", "energy_above_hull_meV_per_atom": 7, "magnetic_order": "none"}, "notes_on_the_results": {"notes": ["By Löwdin's projections, Al1's p orbital along the axis of Vzz holds 0.39 electrons, and the two across it 0.40 each on average; Al2's p orbital along the axis of Vzz holds 0.40 electrons, and the two across it 0.40 each on average. These counts move charge from anions to cations, so they compare only between sites with like neighbours, and to about 0.03 electron. In our tests an imbalance of under 0.2 electron followed the gradient poorly.", "Where the asymmetry is near 1, Vzz's sign and axis say little."]}, "run_times": {"this_property": ["r²SCAN single point with electric field gradients (26 atoms, 144 k-points): 15 s on 16 vCPUs (Intel Xeon).", "r²SCAN single point (26 atoms, 144 k-points): 18 s on 16 vCPUs (Intel Xeon).", "Together these used 8.8 vCPU-minutes."]}}